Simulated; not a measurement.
{"title": "H₂(g) + Br* → H* + HBr(g), at a surface Si atom on Br-covered Si(111)", "sort": "exchange with a surface group", "process": "epitaxy on Si from the vapour, or its doping, pretreatment or contamination", "equation": "H₂(g) + Br* → H* + HBr(g)", "surface": "Br-covered Si(111): unreconstructed. Each dangling bond bears Br. The site is a surface Si atom. In the equation, * marks a group on the surface.", "molecules": ["hydrogen"], "series": [{"series": "exchange with a surface group, as the face changes (reaction: H₂(g) + Br* → H* + HBr(g); crystal: Si; cover of the other sites: Br; at a surface Si atom)", "what_changes": "the face", "here": "(111)"}, {"series": "exchange with a surface group, as the crystal changes (reaction: H₂(g) + Br* → H* + HBr(g); face: (111); cover of the other sites: Br)", "what_changes": "the crystal", "here": "Si, at a surface Si atom"}], "method": {"slab": "The slab has 8 atomic layers, and was built at the bulk's r²SCAN+rVV10 lattice constants. Its lowest two layers are held, as is the underside's ending of H. The top's reconstruction and cover were chosen, and weren't tested against others. For this record DFT relaxed all but the 27 held atoms of the slab's 90 (Si₇₂H₉Br₉), in a periodic cell of 11.53 by 11.53 Å at 120° (1.15 nm²) that is 30 Å high.", "dft": "Plane-wave PAW DFT in our DFT code, with a cutoff of 510 eV (around which the plane waves fade out), a 2×2 mesh of k-points shifted from Γ by 0.5 and 0.5 of a step, Gaussian smearing of 0.02 eV and a dipole correction. Each gas is one molecule in a box, at the same cutoff. Structures were converged on r²SCAN+rVV10's own forces, to 0.03 eV/Å unless a doubt says otherwise, by our optimiser, in which a learned potential only chooses the next point. Each energy is then a single point with a search for lower electronic states, magnetic ones included. The values in HSE06-D3(BJ), rev-vdW-DF2 and RPBE are such single points on r²SCAN+rVV10's structures, and not those methods' own minima or saddles. RPBE has no dispersion term, so can put a state that dispersion binds, as it does a large adsorbed molecule, far too high.", "search": "Paths were searched with the potential PET-MAD (PET-MAD-S 1.6, learned from r²SCAN without spin), with D3(BJ) added. From 1 choice of reacting atoms it relaxed 98 poses with the bonds half made, tried to climb from 4 of them to saddles, and drove the bonds from 10 other starts, and found 14 paths, repeats included. One of the lowest paths was then tried in DFT. Each saddle has a negative curvature in DFT, and was followed down on both sides. A lower path, or another reaction altogether, may exist. Any barrier between the gas and the path's start wasn't searched for in DFT.", "clusters": "A value “on a cluster” is the slab's in HSE06-D3(BJ), plus the named method's less HSE06-D3(BJ)'s on H11BrSi4, which is cut from each structure around the reacting atoms, with H on its 9 cut bonds. A gas is its own cluster. Those runs are our DFT code's, all-electron and scalar-relativistic, with the functionals in x2c-TZVPPall with added diffuse functions, and with no counterpoise correction. CCSD(T) is on restricted Hartree–Fock orbitals, with a frozen core and frozen natural orbitals, in x2c-TZVPPall, and MP2 adds the step to x2c-QZVPPall with diffuse functions, without extrapolating. Whatever the cluster leaves out, such as most of a molecule's binding by dispersion, stays the hybrid's. As a test of the cut, the change from r²SCAN+rVV10 to HSE06-D3(BJ) in the barrier differs by 0.09 eV between cluster and slab, or 6% of that value.", "zero_point_terms": "They are harmonic, from the vibrations of 7 atoms at and around the reacting bonds, with all the others held. Each is for r²SCAN+rVV10's own states, and needn't suit a method whose value is between others.", "warnings": "The optimiser's points go through the program's interface for dynamics, which can warn of a trajectory's energy whenever the search jumps to an unrelated structure. A real change of electronic state at a given structure shows against its single point, and is then listed as a doubt."}, "known_errors": ["This sort of step hasn't been checked against measurements. Where 17 of our saddles' energies from the gas were set against experiments, mostly for small molecules on silicon and metals, r²SCAN+rVV10 was off by 0.38 eV on average (70% of their mean size), and too low in 16. On the same structures the error was 0.30 eV (55%) in rev-vdW-DF2, 0.28 eV (51%) in RPBE.", "In 94 random steps of this kind, a second search with two to four times the tries found a path more than 0.1 eV lower, or one with no barrier, in 6, where barriers averaged 1.0 eV. Six slower ones hadn't ended, and neither search can find a mechanism that wasn't among its routes.", "On our structures, mostly of non-metals, VASP's single points repeated 133 of r²SCAN+rVV10's barriers to 0.008 eV on average (1% of their mean size), and 159 reaction energies to 0.012 eV (1%). A finer k-mesh moved such values by under 0.01 eV on average (under 1%), and by 0.17 eV at most.", "Energies are electronic ones, extrapolated to no smearing, with no zero-point, thermal or entropy terms and no spin–orbit coupling. They hold for this slab and coverage, and the slab's size wasn't varied for this case."], "doubts": ["Some of these results are doubtful; see the notes after them."], "reacting_bonds": {"site_and_mechanism": "the two bonds swap partners", "bonds_to_form": ["H91–Si5", "H92–Br89"], "bonds_to_break": ["H91–H92", "Si5–Br89"]}, "outcome": "One saddle was found on the path. The path's largest rise is from the reactants apart to the saddle.", "values": [{"quantity": "barrier", "definition": "The energy of the saddle less that of the path's start. That minimum lies above the reactants apart, so the rise from the gas is larger.", "eV": {"r²SCAN+rVV10": 1.33, "CCSD(T) on a cluster": 1.7, "HSE06-D3(BJ)": 1.47, "rev-vdW-DF2": 1.27, "RPBE": 1.17, "ωB97M-V on a cluster": 1.68}, "agreement": "The slab's 3 methods with dispersion span 0.20 eV, or 15% of r²SCAN+rVV10's value.", "zero_point_term_to_add_eV": {"r²SCAN+rVV10": -0.09}}, {"quantity": "saddle's energy from the gas", "definition": "The energy of the saddle less that of the reactants apart. It's negative where the saddle lies below the gas's level.", "eV": {"r²SCAN+rVV10": 2.21, "CCSD(T) on a cluster": 2.51, "HSE06-D3(BJ)": 2.24, "rev-vdW-DF2": 2.14, "RPBE": 2.39, "ωB97M-V on a cluster": 2.46}, "agreement": "The slab's 3 methods with dispersion agree on the sign, and span 0.10 eV, or 5% of r²SCAN+rVV10's value. RPBE, without dispersion, has the same sign as r²SCAN+rVV10.", "zero_point_term_to_add_eV": {"r²SCAN+rVV10": 0.06}}, {"quantity": "reverse barrier", "definition": "The energy of the saddle less that of the path's end.", "eV": {"r²SCAN+rVV10": 1.72, "CCSD(T) on a cluster": 2.03, "HSE06-D3(BJ)": 1.76, "rev-vdW-DF2": 1.66, "RPBE": 2.08, "ωB97M-V on a cluster": 1.98}, "agreement": "The slab's 3 methods with dispersion span 0.10 eV, or 6% of r²SCAN+rVV10's value.", "zero_point_term_to_add_eV": {"r²SCAN+rVV10": -0.03}}, {"quantity": "largest rise", "definition": "Each method's own largest rise from one state to a later one, between the reactants and the products, among the states that it calculated. In r²SCAN+rVV10 it's from the reactants apart to the saddle.", "eV": {"r²SCAN+rVV10": 2.21, "CCSD(T) on a cluster": 2.51, "HSE06-D3(BJ)": 2.24, "rev-vdW-DF2": 2.14, "RPBE": 2.39, "ωB97M-V on a cluster": 2.46}, "agreement": "The slab's 3 methods with dispersion span 0.10 eV, or 5% of r²SCAN+rVV10's value.", "zero_point_term_to_add_eV": {"r²SCAN+rVV10": 0.06}}, {"quantity": "adsorption energy", "definition": "The energy of the path's start less that of the reactants apart. It's negative where the gas binds, before it reacts. Only places near the reacting sites were searched.", "eV": null}, {"quantity": "reaction energy", "definition": "The energy of the products apart less that of the reactants apart. It's negative where the step releases energy. The surface after was relaxed from this path's end, and may not be in its lowest form.", "eV": {"r²SCAN+rVV10": 0.73, "CCSD(T) on a cluster": 0.75, "HSE06-D3(BJ)": 0.76, "rev-vdW-DF2": 0.7, "RPBE": 0.24, "ωB97M-V on a cluster": 0.75}, "agreement": "The slab's 3 methods with dispersion agree on the sign, and span 0.06 eV, or 8% of r²SCAN+rVV10's value. RPBE, without dispersion, has the same sign as r²SCAN+rVV10.", "zero_point_term_to_add_eV": {"r²SCAN+rVV10": 0.07}}, {"quantity": "reaction energy before anything leaves", "definition": "The energy of the path's end less that of the reactants apart.", "eV": {"r²SCAN+rVV10": 0.5, "CCSD(T) on a cluster": 0.48, "HSE06-D3(BJ)": 0.48, "rev-vdW-DF2": 0.48, "RPBE": 0.31, "ωB97M-V on a cluster": 0.48}, "agreement": "The slab's 3 methods with dispersion agree on the sign, and span 0.02 eV, or 4% of r²SCAN+rVV10's value. RPBE, without dispersion, has the same sign as r²SCAN+rVV10.", "zero_point_term_to_add_eV": {"r²SCAN+rVV10": 0.09}}, {"quantity": "desorption energy of what leaves", "definition": "The energy of the products apart less that of the path's end. It includes the surface's relaxation afterwards, and no barrier to it was searched for.", "eV": {"r²SCAN+rVV10": 0.23, "CCSD(T) on a cluster": 0.27, "HSE06-D3(BJ)": 0.29, "rev-vdW-DF2": 0.22, "RPBE": -0.07, "ωB97M-V on a cluster": 0.26}, "agreement": "The slab's 3 methods with dispersion agree on the sign, and span 0.07 eV, or 30% of r²SCAN+rVV10's value. RPBE, without dispersion, has the opposite sign to r²SCAN+rVV10.", "zero_point_term_to_add_eV": {"r²SCAN+rVV10": -0.03}}], "rate_constants": {"about": "log₁₀ of rates in s⁻¹ over one saddle at one site, by harmonic transition-state theory. Each takes its method's energies, and r²SCAN+rVV10's quantum vibrations of the atoms that the zero-point terms cover, with those under 50 cm⁻¹ raised to that. The spread is that of the methods with dispersion. It isn't the whole error, since tunnelling, other paths, anharmonic motion and the other atoms' entropy are left out. None is given where a barrier is too low for the theory, or from a molecule that the method binds by under 3kT. They haven't been checked against measurements, and aren't rates of growth or etching.", "tables": [{"of": "From the gas over the saddle. It's for a free site and an ideal gas at 1 Torr, and holds while adsorbed molecules mostly desorb again. None is given where they would mostly fill the site.", "rates": [{"celsius": 400, "log10_per_second": {"r²SCAN+rVV10": -12.7, "CCSD(T) on a cluster": -15.0, "HSE06-D3(BJ)": -12.9, "rev-vdW-DF2": -12.2, "RPBE": -14.0, "ωB97M-V on a cluster": -14.6}, "spread_in_decades": 2.8}, {"celsius": 600, "log10_per_second": {"r²SCAN+rVV10": -8.9, "CCSD(T) on a cluster": -10.6, "HSE06-D3(BJ)": -9.0, "rev-vdW-DF2": -8.5, "RPBE": -9.9, "ωB97M-V on a cluster": -10.3}, "spread_in_decades": 2.1}, {"celsius": 800, "log10_per_second": {"r²SCAN+rVV10": -6.5, "CCSD(T) on a cluster": -7.9, "HSE06-D3(BJ)": -6.6, "rev-vdW-DF2": -6.1, "RPBE": -7.3, "ωB97M-V on a cluster": -7.6}, "spread_in_decades": 1.8}, {"celsius": 1000, "log10_per_second": {"r²SCAN+rVV10": -4.8, "CCSD(T) on a cluster": -6.0, "HSE06-D3(BJ)": -4.9, "rev-vdW-DF2": -4.5, "RPBE": -5.5, "ωB97M-V on a cluster": -5.8}, "spread_in_decades": 1.5}]}, {"of": "Backwards from the path's end over the saddle. The molecule can desorb instead, so this doesn't rank gases by how readily they react.", "rates": [{"celsius": 400, "log10_per_second": {"r²SCAN+rVV10": -0.9, "CCSD(T) on a cluster": -3.3, "HSE06-D3(BJ)": -1.2, "rev-vdW-DF2": -0.5, "RPBE": null, "ωB97M-V on a cluster": -2.8}, "spread_in_decades": 2.8}, {"celsius": 600, "log10_per_second": {"r²SCAN+rVV10": null, "CCSD(T) on a cluster": 0.1, "HSE06-D3(BJ)": 1.7, "rev-vdW-DF2": null, "RPBE": null, "ωB97M-V on a cluster": 0.5}}]}]}, "states": {"about": "All of these are r²SCAN+rVV10's, unless a key names another method. An atom's number is its place in the cell, and a bonded neighbour is any atom within about 1.3 times the sum of the covalent radii, which at a saddle can be a mere contact. Energies count from the surface before the step, with any arriving gas far away. An imaginary wavenumber is from DFT's curvature along a direction that the optimiser's model gave, so its size is a lower limit. Stiff vibrations are the harmonic ones above 1300 cm⁻¹, of the atoms around the reacting bonds alone. Bader's charges are left out where their basins were doubtful, and on a slab with covalent bonds between like atoms, where their signs can mislead. Löwdin's are on another scale, and are too positive by the electrons that their orbitals miss, as their mean shows. A slab's gap and edges are those of the whole thin slab at its k-points, surface states and underside included, so they aren't the material's own. Those points omit Γ, so they can overstate even the slab's gap, and serve only to compare states. Where a molecule has no bound empty level, its LUMO is a state of its box. The dipole is the whole cell's, and is positive where its positive end is on top.", "in_order": [{"state": "the surface before the step", "is": "a minimum", "lengths_Å": {"Si5–Br89": 2.23}, "bonded_neighbours_Å": {"Si5": "Br89 2.23, Si14 2.35, Si18 2.35, Si17 2.35", "Br89": "Si5 2.23"}, "loewdin_charges_e": {"Si5": 0.31, "Br89": -0.14, "mean of all atoms": 0.04}, "gap_eV": {"r²SCAN+rVV10": 1.15, "HSE06-D3(BJ)": 1.58}, "band_edges_from_the_vacuum_eV": {"r²SCAN+rVV10": {"highest_filled": -5.67, "lowest_empty": -4.52}, "HSE06-D3(BJ)": {"highest_filled": -5.97, "lowest_empty": -4.39}}, "dipole_e_Å": -0.5}, {"state": "the arriving gas", "is": "a molecule of H₂", "lengths_Å": {"H91–H92": 0.74}, "stiff_vibrations_per_cm": [4431], "bonded_neighbours_Å": {"H91": "H92 0.74", "H92": "H91 0.74"}, "loewdin_charges_e": {"H91": 0.04, "H92": 0.04, "mean of all atoms": 0.04}, "homo_lumo_gap_eV": {"r²SCAN+rVV10": 10.91, "HSE06-D3(BJ)": 11.48}}, {"state": "the path's start", "is": "a minimum", "energy_eV": 0.88, "lengths_Å": {"H91–Si5": 2.4, "H92–Br89": 2.57, "H91–H92": 0.75, "Si5–Br89": 2.24}, "stiff_vibrations_per_cm": [4219], "bonded_neighbours_Å": {"Si5": "Br89 2.24, Si18 2.33, Si14 2.36, Si17 2.36", "Br89": "Si5 2.24", "H91": "H92 0.75", "H92": "H91 0.75"}, "loewdin_charges_e": {"Si5": 0.31, "Br89": -0.15, "H91": -0.06, "H92": 0.09, "mean of all atoms": 0.04}, "gap_eV": {"r²SCAN+rVV10": 1.16, "HSE06-D3(BJ)": 1.59}, "dipole_e_Å": -0.49}, {"state": "the saddle", "is": "a saddle", "energy_eV": 2.21, "lengths_Å": {"H91–Si5": 1.65, "H92–Br89": 1.71, "H91–H92": 0.96, "Si5–Br89": 2.8}, "angles_deg": {"H92–H91–Si5": 92, "Br89–Si5–H91": 67, "H91–H92–Br89": 158, "Si5–Br89–H92": 43}, "imaginary_wavenumber_per_cm": 710, "stiff_vibrations_per_cm": [1456, 1899], "bonded_neighbours_Å": {"Si5": "H91 1.65, Si14 2.34, Si17 2.34, Si18 2.39, Br89 2.80", "Br89": "H92 1.71, Si5 2.80", "H91": "H92 0.96, Si5 1.65", "H92": "H91 0.96, Br89 1.71"}, "loewdin_charges_e": {"Si5": 0.35, "Br89": -0.27, "H91": -0.05, "H92": 0.18, "mean of all atoms": 0.04}, "gap_eV": {"r²SCAN+rVV10": 1.14, "HSE06-D3(BJ)": 1.57}, "dipole_e_Å": -0.58}, {"state": "the path's end", "is": "a minimum", "energy_eV": 0.5, "lengths_Å": {"H91–Si5": 1.49, "H92–Br89": 1.43, "H91–H92": 2.45, "Si5–Br89": 4.46}, "stiff_vibrations_per_cm": [2197, 2524], "bonded_neighbours_Å": {"Si5": "H91 1.49, Si14 2.35, Si17 2.35, Si18 2.35", "Br89": "H92 1.43", "H91": "Si5 1.49", "H92": "Br89 1.43"}, "loewdin_charges_e": {"Si5": 0.17, "Br89": -0.14, "H91": -0.03, "H92": 0.19, "mean of all atoms": 0.04}, "gap_eV": {"r²SCAN+rVV10": 1.18, "HSE06-D3(BJ)": 1.61}, "dipole_e_Å": -0.61}, {"state": "the surface after the step", "is": "a minimum", "lengths_Å": {"H91–Si5": 1.49}, "stiff_vibrations_per_cm": [2188], "bonded_neighbours_Å": {"Si5": "H91 1.49, Si18 2.35, Si17 2.35, Si14 2.35", "H91": "Si5 1.49"}, "loewdin_charges_e": {"Si5": 0.17, "H91": -0.01, "mean of all atoms": 0.04}, "gap_eV": {"r²SCAN+rVV10": 1.18, "HSE06-D3(BJ)": 1.61}, "band_edges_from_the_vacuum_eV": {"r²SCAN+rVV10": {"highest_filled": -5.68, "lowest_empty": -4.5}, "HSE06-D3(BJ)": {"highest_filled": -5.98, "lowest_empty": -4.37}}, "dipole_e_Å": -0.49}, {"state": "the leaving gas", "is": "a molecule of HBr", "lengths_Å": {"H92–Br89": 1.42}, "stiff_vibrations_per_cm": [2636], "bonded_neighbours_Å": {"Br89": "H92 1.42", "H92": "Br89 1.42"}, "loewdin_charges_e": {"Br89": -0.14, "H92": 0.22, "mean of all atoms": 0.04}, "homo_lumo_gap_eV": {"r²SCAN+rVV10": 6.8, "HSE06-D3(BJ)": 7.32}}]}, "structures": {"about": "Positions in Å of the reacting groups and the atoms that hold them, with the vacuum along +z. The slab is periodic in its plane, so two bonded atoms may be printed a cell apart. The minima and saddles are r²SCAN+rVV10's.", "the path's start": "Si5 1.96 5.57 17.68; Si14 1.92 3.33 16.93; Si17 0.00 6.66 16.93; Si18 3.86 6.67 16.88; Br89 2.15 5.68 19.91; H91 0.01 4.44 18.49; H92 0.00 4.43 19.24", "the saddle": "Si5 1.80 5.47 17.70; Si14 1.92 3.29 16.86; Si17 -0.03 6.67 16.86; Si18 3.79 6.62 17.03; Br89 2.52 5.89 20.37; H91 0.71 4.85 18.78; H92 1.23 5.14 19.53", "the path's end": "Si5 1.92 5.54 17.69; Si14 1.92 3.34 16.89; Si17 0.01 6.65 16.89; Si18 3.83 6.65 16.90; Br89 2.37 5.55 22.13; H91 1.90 5.54 19.18; H92 3.38 5.51 21.13"}, "notes_on_the_results": {"doubts": ["The path's start lies 0.88 eV above the reactants apart. No path up to it was converged, so a higher saddle may lie there."]}, "run_times": ["relaxations with the learned potential PET-MAD and D3(BJ) (90 atoms): 18 s on 8 vCPUs (Intel Xeon).", "search for the step's paths with the learned potential PET-MAD and D3(BJ) (92 atoms): 803 s on 16 vCPUs (AMD EPYC).", "r²SCAN+rVV10 relaxation in our DFT code, with the learned potential PET-MAD choosing the steps, 3 runs (90 to 92 atoms): 72 to 136 s each on 16 vCPUs (Intel Xeon, Intel Xeon Platinum 8175M).", "r²SCAN+rVV10 single point in our DFT code, with a search for lower electronic states, 6 runs (90 to 92 atoms): 61 to 175 s each on 16 vCPUs (AMD EPYC, AMD EPYC 9R45, Intel Xeon).", "r²SCAN+rVV10 relaxation of a molecule in our DFT code, with the learned potential PET-MAD choosing the steps, 2 runs (2 atoms): 15 to 18 s each on 8 vCPUs (AMD EPYC, Intel Xeon).", "r²SCAN+rVV10 single point of a molecule in our DFT code, with a search for lower electronic states, 2 runs (2 atoms): 18 to 22 s each on 8 vCPUs (AMD EPYC, Intel Xeon).", "r²SCAN+rVV10 search for saddles and their ends in our DFT code, with the learned potential PET-MAD choosing the steps (92 atoms): 976 s on 16 vCPUs (Intel Xeon).", "rev-vdW-DF2 single point of a molecule in our DFT code, with a search for lower electronic states, 2 runs (2 atoms): 9 to 16 s each on 8 vCPUs (AMD EPYC, Intel Xeon).", "RPBE single point of a molecule in our DFT code, with a search for lower electronic states, 2 runs (2 atoms): 6 to 8 s each on 8 vCPUs (AMD EPYC, Intel Xeon).", "HSE06-D3(BJ) single point of a molecule in our DFT code, with a search for lower electronic states, 2 runs (2 atoms): 9 to 17 s each on 8 vCPUs (AMD EPYC, Intel Xeon).", "rev-vdW-DF2 single point in our DFT code, with a search for lower electronic states (90 atoms): 96 s on 16 vCPUs (Intel Xeon).", "RPBE single point in our DFT code, with a search for lower electronic states (90 atoms): 111 s on 16 vCPUs (Intel Xeon).", "HSE06-D3(BJ) single point in our DFT code, with a search for lower electronic states (90 atoms): 242 s on 16 vCPUs (AMD EPYC).", "rev-vdW-DF2 single points on 4 structures in our DFT code, with a search for lower electronic states (92 atoms): 499 s on 16 vCPUs (Intel Xeon).", "RPBE single points on 4 structures in our DFT code, with a search for lower electronic states (92 atoms): 153 s on 16 vCPUs (AMD EPYC).", "HSE06-D3(BJ) single points on 4 structures in our DFT code, with a search for lower electronic states (92 atoms): 1,696 s on 16 vCPUs (Intel Xeon).", "r²SCAN+rVV10 force constants by finite differences in our DFT code, 5 runs (90 to 92 atoms): 240 to 991 s each on 16 vCPUs (AMD EPYC, Intel Xeon).", "r²SCAN+rVV10 force constants by finite differences in our DFT code, 2 runs (2 atoms): 22 to 34 s each on 8 vCPUs (AMD EPYC, Intel Xeon).", "single points of a molecule or a capped cluster in HSE06-D3(BJ), ωB97M-V, r²SCAN+rVV10, in a triple-zeta basis, in our DFT code, 7 runs (2 to 16 atoms): 5 to 28 s each on 8 vCPUs (AMD EPYC, Intel Xeon).", "CCSD(T) of a molecule or a capped cluster in a triple-zeta basis, with MP2 in a quadruple-zeta one, in our DFT code, 4 runs (14 to 16 atoms): 27 to 45 s each on 16 vCPUs (AMD EPYC).", "CCSD(T) of a molecule or a capped cluster in a triple-zeta basis, with MP2 in a quadruple-zeta one, in our DFT code, 3 runs (2 to 14 atoms): 5 to 96 s each on 8 vCPUs (AMD EPYC, Intel Xeon)."]}